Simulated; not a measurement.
{"material": "amorphous SiO₂/largely crystalline HfO₂ with an oxide layer of 75% Ce and 25% V", "family": "dipole layers between amorphous silica and largely crystalline hafnia", "design": {"dopant": "V", "codopant": "Ce", "share": 75}, "added_cations_1e14_per_cm2": {"Ce": 5.44, "V": 1.81}, "method": "Learned potentials made this structure. NEP89 quenched the two films, and PET-MAD relaxed them, and then, with every mass set to 25 u, melted the middle of the stack at 5000 K, held it at 3200 K for 4.5 ps, cooled it to 1400 K in 9 ps and then to 100 K, and relaxed it. r²SCAN at 500 eV (PAW, Γ point, dipole correction) then relaxed it for up to 12 steps, towards 0.12 eV/Å. Atoms tagged 0 stayed where the potentials put them, and those tagged 2 moved as one body. The undoped stacks' and crystalline oxides' values were calculated beforehand in the DFT code, with the same PAW files. A threshold shift is the vacuum step of a blank, which is the same stack with a layer of HfO₂, less this stack's.", "check_against_measurements": "This method missed its check: for six elements, differences between mean shifts were 0.32 V off, where 0.25 was allowed and predicting no change gives 0.44. That supports a large change's direction, and not its size. The other quantities are unchecked. No measured shift was compared for Ce. No measured shift was compared for V.", "limits": "There is no silicon channel, gate metal or fixed charge, and the layer was put at the interface by hand. The potentials have no explicit long-range electrostatics. PET-MAD's energies favour large dipoles more than r²SCAN's do, so it probably exaggerates differences between layers. The slab's free faces can set its gap. The melt's height is fixed by an assumed volume for each oxide, which the added thickness mostly repeats.", "note": "This is one small glass. Its step scatters from glass to glass by 0.6 to 1.2 V, depending on the layer, so only the mean of many is a prediction. A state's shares are as the DFT code divides it among the atoms, and another division would give other shares.", "zero_of_the_shifts": "The blank only adds HfO₂ to HfO₂, which should shift nothing, yet its vacuum step lies 0.26 ± 0.05 V from that of the stack with no layer, for an unknown cause. So the zero of these shifts is unsure by about that much, and those from the blank were mostly more negative than the measured ones.", "threshold_shift_of_all_cells_V": {"mean": -0.461, "standard_error": 0.061, "cells": 122, "mean_from_the_stack_with_no_layer": -0.198}, "r2SCAN": {"vacuum_step_hafnia_less_silica_eV": -1.894, "slab_gap_eV": 0.946, "highest_filled_state_shares": {"O": 0.74, "Si": 0.0, "Hf": 0.01, "Ce": 0.24, "V": 0.01}, "lowest_empty_state_shares": {"O": 0.04, "Si": 0.0, "Hf": 0.0, "Ce": 0.95, "V": 0.0}, "threshold_shift_V": 0.792, "largest_force_left_eV_per_angstrom": 0.082, "dopants": {"Ce": {"effective_coordination_number": 4.66, "oxygen_bond_angstrom": 2.203, "share_of_its_oxygens_on_Si": 0.32, "share_of_its_oxygens_on_Hf": 0.36}, "V": {"effective_coordination_number": 4.12, "oxygen_bond_angstrom": 1.741, "share_of_its_oxygens_on_Si": 0.0, "share_of_its_oxygens_on_Hf": 0.44}}, "Si_O_Si_bridges": 43, "oxygens_on_one_Si": 10, "O_O_bonds": 0}, "structure_from_the_learned_potentials": {"cell_angstrom": [10.5, 10.5, 29.0], "elements": "O Si O Si O O Si Si O Si O Si O O O O Si O O O O Si Si O O O Si O O O O O Si O O O O Si O O O O Si O O Si Si Si O O O Si O O Si O O O O O O Si Si O O O O O Si Si Si Si O O O O O Hf O Hf O Hf O O O O Hf O O O Hf O O O Hf Hf O O O O O Hf O O O Hf O O O O O Hf Hf Hf Hf Hf Hf O O Hf O O O O Hf Hf O Hf O O Hf O Hf O O O O Hf Hf Hf O O O O O Ce O O Ce O O O O O O Ce O O O Ce O Ce O Ce V O O O V", "tags": "1100011110000011101010000110011010101000100101000000110010011111111111001212111211112212122112111112212212221221121221222122121222221111221212111111111111111111111111111", "positions_angstrom": [[2.218, 0.46, 13.178], [6.839, 2.239, 10.914], [5.775, 4.204, 5.261], [0.482, 7.724, 5.904], [7.397, 4.171, 7.271], [2.731, 3.647, 9.67], [5.565, 10.208, 10.705], [3.925, 6.821, 11.337], [6.684, 3.52, 11.939], [7.151, 4.893, 5.824], [1.87, 5.605, 8.14], [2.647, 4.184, 8.15], [4.549, 8.046, 6.162], [10.038, 4.964, 7.136], [6.911, 2.64, 9.352], [6.99, 5.298, 10.181], [6.379, 6.627, 9.526], [0.224, 9.252, 5.36], [7.628, 7.655, 9.402], [6.677, 8.81, 7.275], [5.568, 1.28, 11.141], [1.114, 0.074, 5.812], [10.056, 5.0, 5.504], [2.691, 8.866, 8.065], [0.391, 0.531, 7.181], [5.38, 7.146, 10.682], [2.543, 4.131, 11.207], [0.072, 7.45, 7.48], [1.223, 1.496, 5.031], [10.154, 5.948, 9.632], [0.33, 1.69, 11.849], [8.544, 4.627, 5.0], [2.766, 8.94, 9.708], [0.797, 4.043, 5.024], [2.692, 2.878, 12.211], [3.434, 2.932, 5.315], [6.744, 10.108, 9.572], [5.918, 7.465, 6.793], [4.088, 4.281, 7.414], [10.306, 6.548, 5.022], [3.696, 5.225, 11.493], [8.363, 1.619, 7.366], [0.286, 5.98, 8.16], [9.713, 3.44, 10.197], [2.669, 10.062, 5.866], [7.319, 5.038, 11.756], [9.507, 0.617, 7.988], [7.537, 9.067, 8.621], [5.611, 6.534, 8.085], [2.092, 7.518, 5.852], [8.942, 9.605, 8.093], [4.738, 3.371, 6.218], [8.244, 1.566, 11.361], [9.953, 1.018, 9.466], [7.131, 2.637, 7.755], [1.788, 3.089, 7.278], [1.072, 4.755, 11.485], [5.706, 2.26, 6.988], [6.842, 6.506, 5.856], [6.568, 5.844, 12.942], [4.165, 9.733, 10.081], [9.705, 1.916, 10.747], [5.527, 6.652, 16.888], [3.914, 7.561, 12.786], [9.038, 2.809, 20.183], [2.886, 7.387, 10.252], [6.011, 9.416, 12.05], [1.579, 9.512, 10.613], [1.57, 1.899, 12.878], [10.102, 4.873, 10.837], [1.808, 2.898, 5.64], [3.081, 8.616, 6.5], [0.54, 0.343, 18.257], [2.07, 9.079, 23.996], [9.116, 5.581, 20.408], [5.57, 9.077, 23.992], [5.237, 0.052, 16.799], [0.332, 6.888, 19.806], [8.873, 8.065, 19.598], [3.821, 2.679, 23.558], [3.858, 3.535, 18.544], [3.776, 1.984, 19.964], [7.455, 5.464, 18.543], [2.651, 0.226, 15.873], [3.823, 4.149, 22.167], [7.322, 4.148, 22.176], [5.709, 4.297, 18.604], [2.079, 6.636, 23.94], [7.31, 2.854, 14.886], [0.32, 4.152, 22.18], [7.319, 2.675, 23.563], [3.71, 8.487, 18.378], [5.55, 0.297, 20.27], [9.069, 6.635, 23.948], [3.825, 6.954, 19.858], [0.292, 1.686, 19.85], [2.199, 8.418, 14.953], [5.598, 8.098, 20.138], [2.169, 5.588, 19.958], [2.074, 3.827, 23.988], [7.324, 1.422, 21.976], [5.454, 9.549, 18.585], [3.828, 6.677, 21.982], [0.312, 1.426, 21.982], [7.239, 9.938, 14.791], [5.573, 5.266, 22.464], [0.318, 9.397, 22.182], [7.323, 6.675, 21.985], [0.514, 8.347, 18.357], [3.818, 9.397, 22.175], [9.068, 3.826, 23.996], [9.047, 4.242, 18.791], [1.862, 4.21, 18.17], [3.821, 7.928, 23.569], [2.076, 9.513, 18.892], [0.32, 7.93, 23.576], [9.07, 5.267, 22.472], [2.0, 0.336, 20.408], [5.571, 1.383, 23.928], [7.32, 7.927, 23.572], [3.819, 1.422, 21.976], [9.16, 0.268, 20.207], [7.322, 9.394, 22.178], [5.571, 6.633, 23.942], [9.306, 9.606, 18.268], [0.318, 2.679, 23.566], [5.519, 5.497, 20.324], [5.571, 0.011, 22.459], [0.322, 6.678, 21.99], [9.068, 9.078, 24.0], [2.068, 0.014, 22.465], [5.567, 3.825, 23.989], [7.256, 6.938, 19.879], [4.981, 7.277, 15.488], [3.851, 4.751, 14.276], [6.405, 7.791, 17.712], [2.068, 1.387, 23.933], [9.068, 0.014, 22.466], [7.333, 1.536, 19.856], [2.073, 5.268, 22.466], [4.806, 2.235, 15.703], [9.066, 1.384, 23.939], [7.342, 2.864, 18.15], [10.2, 9.964, 14.386], [0.117, 5.475, 18.392], [1.438, 8.989, 12.854], [2.128, 5.332, 16.589], [7.338, 10.5, 18.404], [6.111, 8.067, 13.594], [5.687, 2.802, 20.079], [1.925, 2.859, 19.981], [0.074, 2.976, 18.052], [6.038, 5.117, 16.487], [1.153, 7.057, 13.075], [3.612, 0.628, 18.465], [0.559, 1.352, 15.969], [8.965, 8.552, 16.565], [4.508, 6.084, 18.084], [0.93, 2.5, 14.255], [2.589, 6.508, 14.857], [8.931, 5.2, 11.912], [6.993, 1.256, 16.204], [9.098, 0.712, 16.601], [5.658, 4.052, 14.422], [8.796, 9.13, 14.961], [8.356, 7.84, 13.97], [2.357, 2.424, 16.925], [2.081, 8.077, 20.307], [3.676, 1.25, 16.63]]}, "structure_after_r2SCAN": {"cell_angstrom": [10.5, 10.5, 29.0], "elements": "O Si O Si O O Si Si O Si O Si O O O O Si O O O O Si Si O O O Si O O O O O Si O O O O Si O O O O Si O O Si Si Si O O O Si O O Si O O O O O O Si Si O O O O O Si Si Si Si O O O O O Hf O Hf O Hf O O O O Hf O O O Hf O O O Hf Hf O O O O O Hf O O O Hf O O O O O Hf Hf Hf Hf Hf Hf O O Hf O O O O Hf Hf O Hf O O Hf O Hf O O O O Hf Hf Hf O O O O O Ce O O Ce O O O O O O Ce O O O Ce O Ce O Ce V O O O V", "tags": "1100011110000011101010000110011010101000100101000000110010011111111111001212111211112212122112111112212212221221121221222122121222221111221212111111111111111111111111111", "positions_angstrom": [[2.301, 0.462, 13.176], [6.892, 2.235, 10.91], [5.775, 4.204, 5.261], [0.482, 7.724, 5.904], [7.397, 4.171, 7.271], [2.748, 3.626, 9.655], [5.568, 10.234, 10.692], [3.963, 6.828, 11.306], [6.747, 3.528, 11.918], [7.151, 4.893, 5.824], [1.87, 5.605, 8.14], [2.647, 4.184, 8.15], [4.549, 8.046, 6.162], [10.038, 4.964, 7.136], [6.945, 2.638, 9.354], [7.041, 5.298, 10.157], [6.409, 6.62, 9.508], [0.224, 9.252, 5.36], [7.651, 7.653, 9.388], [6.677, 8.81, 7.275], [5.602, 1.303, 11.147], [1.114, 0.074, 5.812], [10.056, 5.0, 5.504], [2.691, 8.866, 8.065], [0.391, 0.531, 7.181], [5.425, 7.153, 10.67], [2.586, 4.126, 11.183], [0.072, 7.45, 7.48], [1.223, 1.496, 5.031], [10.17, 5.951, 9.64], [0.398, 1.662, 11.814], [8.544, 4.627, 5.0], [2.773, 8.974, 9.694], [0.797, 4.043, 5.024], [2.762, 2.871, 12.176], [3.434, 2.932, 5.315], [6.751, 10.111, 9.572], [5.918, 7.465, 6.793], [4.088, 4.281, 7.414], [10.306, 6.548, 5.022], [3.736, 5.232, 11.437], [8.363, 1.619, 7.366], [0.286, 5.98, 8.16], [9.748, 3.435, 10.201], [2.669, 10.062, 5.866], [7.376, 5.042, 11.726], [9.507, 0.617, 7.988], [7.537, 9.067, 8.621], [5.611, 6.534, 8.085], [2.092, 7.518, 5.852], [8.942, 9.605, 8.093], [4.738, 3.371, 6.218], [8.289, 1.558, 11.378], [9.956, 1.009, 9.464], [7.131, 2.637, 7.755], [1.788, 3.089, 7.278], [1.115, 4.736, 11.472], [5.706, 2.26, 6.988], [6.842, 6.506, 5.856], [6.615, 5.856, 12.896], [4.166, 9.782, 10.066], [9.747, 1.909, 10.744], [5.623, 6.619, 16.798], [3.99, 7.549, 12.761], [9.145, 2.779, 20.078], [2.921, 7.428, 10.252], [6.002, 9.443, 12.038], [1.575, 9.54, 10.571], [1.65, 1.873, 12.824], [10.146, 4.866, 10.833], [1.808, 2.898, 5.64], [3.081, 8.616, 6.5], [0.655, 0.306, 18.132], [2.184, 9.052, 23.884], [9.22, 5.554, 20.299], [5.685, 9.05, 23.88], [5.349, 0.037, 16.706], [0.439, 6.86, 19.7], [8.979, 8.031, 19.484], [3.935, 2.653, 23.446], [3.972, 3.493, 18.447], [3.889, 1.954, 19.864], [7.561, 5.416, 18.441], [2.783, 0.185, 15.784], [3.938, 4.122, 22.056], [7.437, 4.121, 22.065], [5.815, 4.255, 18.507], [2.193, 6.609, 23.829], [7.408, 2.801, 14.8], [0.434, 4.125, 22.068], [7.434, 2.648, 23.451], [3.834, 8.465, 18.282], [5.657, 0.27, 20.156], [9.184, 6.608, 23.836], [3.941, 6.931, 19.76], [0.407, 1.654, 19.735], [2.204, 8.412, 14.867], [5.721, 8.068, 20.035], [2.287, 5.556, 19.869], [2.188, 3.801, 23.876], [7.439, 1.396, 21.865], [5.585, 9.508, 18.477], [3.943, 6.65, 21.87], [0.427, 1.399, 21.87], [7.283, 9.884, 14.726], [5.687, 5.239, 22.353], [0.432, 9.371, 22.071], [7.438, 6.649, 21.874], [0.62, 8.312, 18.258], [3.933, 9.37, 22.064], [9.183, 3.8, 23.884], [9.158, 4.209, 18.69], [1.973, 4.175, 18.077], [3.936, 7.901, 23.457], [2.191, 9.475, 18.78], [0.434, 7.904, 23.464], [9.185, 5.24, 22.36], [2.109, 0.296, 20.295], [5.686, 1.356, 23.816], [7.435, 7.901, 23.46], [3.934, 1.395, 21.865], [9.284, 0.239, 20.089], [7.437, 9.368, 22.066], [5.686, 6.606, 23.83], [9.418, 9.57, 18.147], [0.433, 2.652, 23.454], [5.634, 5.465, 20.22], [5.686, -0.016, 22.347], [0.437, 6.651, 21.879], [9.183, 9.052, 23.888], [2.183, -0.012, 22.353], [5.682, 3.798, 23.877], [7.371, 6.896, 19.772], [5.055, 7.269, 15.42], [3.927, 4.76, 14.185], [6.522, 7.751, 17.604], [2.183, 1.36, 23.821], [9.183, -0.012, 22.354], [7.445, 1.499, 19.744], [2.188, 5.241, 22.354], [4.908, 2.246, 15.644], [9.181, 1.357, 23.827], [7.443, 2.812, 18.036], [10.212, 9.959, 14.237], [0.228, 5.437, 18.311], [1.426, 8.982, 12.791], [2.242, 5.29, 16.54], [7.458, 10.455, 18.308], [6.114, 8.046, 13.548], [5.81, 2.772, 19.979], [2.033, 2.818, 19.894], [0.174, 2.93, 17.95], [6.142, 5.1, 16.382], [1.253, 7.001, 12.992], [3.713, 0.607, 18.363], [0.686, 1.298, 15.871], [9.084, 8.502, 16.447], [4.623, 6.053, 17.998], [0.993, 2.5, 14.196], [2.581, 6.479, 14.746], [8.982, 5.2, 11.916], [7.104, 1.252, 16.096], [9.219, 0.643, 16.493], [5.707, 4.044, 14.347], [8.849, 9.1, 14.855], [8.416, 7.82, 13.856], [2.448, 2.376, 16.841], [2.194, 8.049, 20.196], [3.792, 1.221, 16.546]]}, "run_times": ["melt and quench of 2 cells with the learned potential PET-MAD, 64 runs (169 atoms): 2,076 to 7,426 s each on 4 vCPUs (AMD EPYC, Intel Xeon).", "r²SCAN relaxation, 126 runs (169 atoms): 527 to 4,284 s each on 16 vCPUs (AMD EPYC, Intel Xeon).", "HSE06 single point, 4 runs (169 atoms): 1,064 to 1,341 s each on 16 vCPUs (AMD EPYC, Intel Xeon).", "r²SCAN relaxation, with no result as it passed its time limit: 21,604 s on 16 vCPUs (Intel Xeon)."]}